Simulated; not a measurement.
{"formula": "MgHfMoO6", "space_group": "P4_2nm", "property": "orbital make-up of the electronic states", "method": {"name": "r²SCAN, with Löwdin's projections of the states", "program": "our DFT code", "known_error": "In our tests on 61 crystals, our DFT code and VASP agreed within 0.05 eV on a centre and 1 point on a share nine times in ten, but another choice of orbitals often changes a share by 10 to 60% of itself, and typically moves a centre by 0.1 eV, or by 0.3 for an early metal's d and 0.7 for a metal's p."}, "notes": ["Our DFT code projects the states on free atoms' orbitals, made orthogonal by Löwdin's method, and our own script averages over energy, so counts and shares are approximate.", "A shell's centre is the mean energy of the middle 80% of its filled states, over all its element's atoms, and its marks are the means around their 10% and 90% points. Its count includes its share of the bonds, so a formally empty shell has one too.", "What a shell has below the lowest energy that is counted, as in the 2s bands of N, O and F, is left out, so its count can be short.", "Energies are from the valence-band top, and states are counted down to −12 eV. A shell may have gaps between its marks, so its centre is a mean and needn't be a level. Weight in a distant band can pull a mark far out, and the centre too.", "The shares of the highest filled and the lowest empty state are means over any states that are degenerate with them. Those within 0.3 eV can differ, since a flatter band nearby can outweigh that state.", "The rest of the states lies in shells that aren't named, such as most elements' outer s, or in no orbital, as between the atoms. Most metals' empty p shells aren't projected on, so their neighbours' counts and shares take in part of that weight.", "These states are calculated without spin–orbit coupling, which would split Hf 5d.", "The remaining notes are on the crystal's structure and ground state.", "The gap in r²SCAN is typically 20 to 30% too narrow, by our tests."], "structure": {"cell": {"a": 4.736, "c": 9.207}, "sites": [["Mg", "2a", 0, 0, 0], ["Hf", "2a", 0, 0, 0.3319], ["Mo", "2a", 0, 0, 0.6672], ["O", "4c", 0.1904, 0.1904, 0.5139], ["O", "4c", 0.1921, 0.1921, 0.8217], ["O", "4c", 0.2119, 0.2119, 0.1702]], "relaxed_in": "r²SCAN", "starting_structure": "a calculated one from the Alexandria database"}, "values": {"filled_shells": {"Hf 5d": {"electrons_per_atom": 1.6, "centre_eV": -3.59, "lower_mark_eV": -5.5, "upper_mark_eV": -1.6}, "Mo 4d": {"electrons_per_atom": 3.3, "centre_eV": -4.7, "lower_mark_eV": -5.7, "upper_mark_eV": -2.8}, "O 2p": {"electrons_per_atom": 4.9, "centre_eV": -2.62, "lower_mark_eV": -5.2, "upper_mark_eV": -0.9}}, "shares_within_0.3_eV_of_the_valence_band_top_percent": {"O 2p": 99, "the rest": 1}, "shares_within_0.3_eV_of_the_conduction_band_bottom_percent": {"Mo 4d": 63, "O 2p": 25, "Hf 5d": 6, "the rest": 5}, "shares_of_the_highest_filled_state_percent": {"O 2p": 99}, "shares_of_the_lowest_empty_state_percent": {"Mo 4d": 59, "O 2p": 22, "Hf 5d": 16, "the rest": 3}}, "ground_state": {"method": "r²SCAN", "program": "our DFT code", "energy_above_hull_meV_per_atom": 98, "magnetic_order": "none"}, "run_times": {"this_property": ["Our DFT code, r²SCAN single point with density of states (18 atoms, 108 k-points, 864-point k-mesh for the density of states): 29 s on 16 vCPUs (AMD EPYC)."]}}